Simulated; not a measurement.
{"formula": "CuNpF6", "space_group": "P-1", "property": "orbital make-up of the electronic states", "method": {"name": "r²SCAN+U (U = 1 eV on Np), with Löwdin's projections of the states", "program": "dft", "known_error": "We haven't tested it with a U on an f shell, and without a U another choice of orbitals often changes a share by 10 to 60% of itself, and typically moves a centre by 0.1 eV, or by 0.3 for an early metal's d and 0.7 for a metal's p."}, "notes": ["The DFT code projects the states on free atoms' orbitals, made orthogonal by Löwdin's method, and our own script averages over energy, so counts and shares are approximate.", "A shell's centre is the mean energy of the middle 80% of its filled states, over all its element's atoms, and its marks are the means around their 10% and 90% points. Its count includes its share of the bonds, so a formally empty shell has one too.", "What a shell has below the lowest energy that is counted, as in the 2s bands of N, O and F, is left out, so its count can be short.", "Energies are from the valence-band top, and states are counted down to −12 eV. A shell may have gaps between its marks, so its centre is a mean and needn't be a level. Weight in a distant band can pull a mark far out, and the centre too.", "The U lowers the filled states of the shell that it acts on and raises the empty ones, so these figures depend on its size.", "In reality the 5f states of Np are much changed by spin–orbit coupling and by correlation, which are left out, so their figures are only a rough guide.", "The shares of the highest filled and the lowest empty state are means over any states that are degenerate with them. Those within 0.3 eV can differ, since a flatter band nearby can outweigh that state.", "The rest of the states lies in shells that aren't named, such as most elements' outer s, or in no orbital, as between the atoms. Most metals' empty p shells aren't projected on, so their neighbours' counts and shares take in part of that weight.", "The d shell of Np is wide enough to take in part of the neighbours' states, so its weight in the filled states can be too high.", "The remaining notes are on the crystal's structure and ground state.", "The ground state's moments on neptunium are the spins alone, without the orbital moments that spin–orbit coupling brings. The real moments on neptunium, and their order, may be quite different, or they may vanish.", "r²SCAN+U can choose the wrong magnetic order, or give one to a crystal that really has none."], "caution": "The crystal's structure or ground state is in some doubt; see the notes after the results.", "structure": {"cell": {"a": 5.147, "b": 5.229, "c": 5.663, "alpha": 89.81, "beta": 64.19, "gamma": 63.02}, "sites": [["Cu", "1a", 0, 0, 0], ["Np", "1g", 0, 0.5, 0.5], ["F", "2i", 0.1293, 0.0993, 0.2411], ["F", "2i", 0.1464, 0.2293, 0.7678], ["F", "2i", 0.4993, 0.6, 0.7442]], "relaxed_in": "r²SCAN+U (U = 1 eV on Np)", "starting_structure": "a calculated one from the Open Quantum Materials Database"}, "values": {"filled_shells": {"Cu 3d": {"electrons_per_atom": 9.1, "centre_eV": -2.18, "lower_mark_eV": -5.3, "upper_mark_eV": -0.7}, "Np 6d": {"electrons_per_atom": 1.1, "centre_eV": -4.93, "lower_mark_eV": -6.2, "upper_mark_eV": -3.3}, "Np 5f": {"electrons_per_atom": 3.6, "centre_eV": -1.22, "lower_mark_eV": -4.3, "upper_mark_eV": -0.5}, "F 2p": {"electrons_per_atom": 5.5, "centre_eV": -4.27, "lower_mark_eV": -5.8, "upper_mark_eV": -2.9}}, "shares_within_0.3_eV_of_the_valence_band_top_percent": {"Cu 3d": 62, "Np 5f": 17, "F 2p": 17, "Np 6d": 1, "the rest": 3}, "shares_within_0.3_eV_of_the_conduction_band_bottom_percent": {"Cu 3d": 72, "F 2p": 16, "Np 5f": 7, "Np 6d": 1, "the rest": 3}, "shares_of_the_highest_filled_state_percent": {"Cu 3d": 51, "Np 5f": 27, "F 2p": 20, "the rest": 2}, "shares_of_the_lowest_empty_state_percent": {"Cu 3d": 78, "F 2p": 14, "Np 6d": 4, "the rest": 4}, "other_spins_edge_below_the_valence_band_top_eV": 0.97, "other_spins_edge_above_the_conduction_band_bottom_eV": 1.67, "top_and_bottom_have_opposite_spins": false}, "ground_state": {"method": "r²SCAN+U", "program": "dft", "energy_above_hull_meV_per_atom": 56, "magnetic_order": "ferrimagnetic"}, "notes_on_the_results": {"notes": ["The remaining notes are on the crystal's structure and ground state.", "The crystal's relaxation began in space group R-3 with 8 atoms in the primitive cell, and didn't keep that symmetry.", "The electrons with a U may settle in several states, and this is the lowest that a search found in this cell.", "The crystal has moments on Cu, which has no U, and in our tests on such compounds the gap in r²SCAN+U was typically a third of HSE06's."]}, "run_times": {"this_property": ["r²SCAN+U single point with density of states (8 atoms, 180 k-points, 1,848-point k-mesh for the density of states, spin-polarised): 2.0 min on 16 vCPUs (Intel Xeon)."]}}